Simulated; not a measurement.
{"formula": "Ti3Ru4Ge", "space_group": "Pmmm", "property": "vacancy", "of": {"defect": "Ru vacancy", "site": ["Ru", "1h", 0.5, 0.5, 0.5], "charge": 0}, "method": {"name": "r²SCAN supercell, relaxed in a fixed cell", "program": "dft", "known_error": "In 25 pure metals the vacancy's energy was 0.3 eV from the measured one on average and up to 1.1 eV off; no alloy or metallic compound was checked, and of magnetic compounds only two oxides, whose O vacancies were 0.3 and 0.9 eV too high."}, "notes": ["It is in a supercell of 64 atoms that repeats every 10.5 Å.", "In the compound the chemical potential of Ru is at most its element's, and wherever it is lower, the vacancy costs less by as much.", "An element's sites are numbered in the order in which the structure lists them."], "structure": {"cell": {"a": 3.072, "b": 4.281, "c": 8.603}, "sites": [["Ti", "1a", 0, 0, 0], ["Ti", "2r", 0, 0.5, 0.2546], ["Ru", "1f", 0.5, 0.5, 0], ["Ru", "1h", 0.5, 0.5, 0.5], ["Ru", "2s", 0.5, 0, 0.2517], ["Ge", "1c", 0, 0, 0.5]], "relaxed_in": "r²SCAN", "starting_structure": "a calculated one from the Alexandria database"}, "values": {"formation_energy_with_its_atom_put_in_its_element_eV": 2.05, "the_same_with_no_atom_moved_eV": 2.39, "element_as": "hcp Ru (space group P6_3/mmc)", "change_of_net_moment_muB": 0.0}, "ground_state": {"method": "r²SCAN", "program": "dft", "energy_above_hull_meV_per_atom": 47, "magnetic_order": "none"}, "notes_on_the_results": {"notes": ["Of the sites that DFT relaxed, the cheapest is Ru2.", "Relaxing moves the nearest atoms: 4 Ti by 0.11 Å inwards; 4 Ge by 0.05 Å inwards; 6 Ru by under 0.01 Å on average.", "A learned potential (PET-OMat) gave DFT its first guesses, and found no other low minimum by pushing the atoms around this vacancy. Also relaxed: Ru3, 0.45 eV higher (its largest move is Ge's 0.10 Å); Ru1, 0.77 eV higher (its largest move is Ti's 0.08 Å). That comparison is only on the relaxation's coarser k-points."]}, "run_times": {"this_property": ["The learned potential PET-OMat, relaxations of a supercell with a vacancy (63 atoms, 3 defect positions): 34 s on 16 vCPUs (Intel Xeon).", "r²SCAN relaxation in a fixed cell, 4 runs (3×3×3 k-mesh): from 23 s (64 atoms, 3 steps) to 55 s (63 atoms, 4 steps) on 16 vCPUs (AMD EPYC), summing to 2.2 min.", "r²SCAN single point, 11 runs: from 11 s (8 atoms, 1,536 k-points) to 97 s (63 atoms, 192 k-points) on 16 vCPUs, summing to 8.8 min.", "r²SCAN single point (8 atoms, 216 k-points): 6 s on 4 vCPUs (AMD EPYC).", "Together these used 3.1 vCPU-hours.", "Its runs, timed or not, include those on the perfect crystal, but not any shared ones behind its element's energy."]}}